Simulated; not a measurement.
{"formula": "TlYTe2", "space_group": "R-3m", "property": "effective masses", "method": {"name": "r²SCAN+rVV10 without spin–orbit coupling or phonons, as the bare bands' conductivity masses, averaged over each edge's carriers at 300 K", "program": "The DFT code and BoltzTraP2 26.3.1", "known_error": "In our tests against HSE06 with spin–orbit coupling, r²SCAN's mean masses were 8% off for the electrons of 12 semiconductors and 13% off for the holes of nine, which were mostly too light."}, "notes": ["A carrier's mass is the harmonic mean over directions.", "The distance to the next band is the least at one k-point, among the states within 0.1 eV of the edge.", "Spin–orbit coupling on its heavy atoms can change the masses markedly.", "Coordinates of k are in the reciprocal axes of the conventional cell.", "The remaining notes are on the crystal's structure and ground state.", "Without spin–orbit coupling, a narrow gap in r²SCAN+rVV10 of a compound of Sb, Te, Hg or Tl can be too wide as well as too narrow.", "With spin–orbit coupling a gap in r²SCAN+rVV10 is usually too narrow, so it needn't be nearer the real one than the gap without."], "values": {"electron_mass_mₑ": 0.61, "electron_masses_by_direction_mₑ": {"in the ab plane": 0.42, "along c": 5.4}, "electron_density_of_states_mass_mₑ": 3.0, "effective_density_of_conduction_states_at_300_K_per_cm3": 1.3e+20, "conduction_bottom_at": "zone-boundary point k = (0, 0.5, 1)", "distance_to_the_next_conduction_band_eV": 0.51, "hole_mass_mₑ": 0.22, "hole_masses_by_direction_mₑ": {"in the ab plane": 0.27, "along c": 0.16}, "hole_density_of_states_mass_mₑ": 0.22, "effective_density_of_valence_states_at_300_K_per_cm3": 2.6e+18, "valence_top_at": "zone-boundary point k = (0, 0, 1.5)", "distance_to_the_next_valence_band_eV": 0.93}, "structure": {"cell": {"a": 4.414, "c": 24.259}, "sites": [["Tl", "3a", 0, 0, 0], ["Y", "3b", 0, 0, 0.5], ["Te", "6c", 0, 0, 0.2386]], "relaxed_in": "r²SCAN+rVV10", "starting_structure": "a calculated one from the Materials Project"}, "ground_state": {"method": "r²SCAN+rVV10", "program": "dft", "energy_above_hull_meV_per_atom": 0, "magnetic_order": "none"}, "run_times": {"this_property": ["r²SCAN+rVV10 single point with band energies, 5 runs (4 atoms, 196 k-points): from 7 s (bands at 1 k-point) to 34 s (bands at 255 k-points) on 4 vCPUs, summing to 98 s.", "r²SCAN+rVV10 single point with band energies, 2 runs (4 atoms, 196 k-points, bands at 320 k-points): 6 s each on 16 vCPUs (AMD EPYC).", "BoltzTraP2, band interpolation and Boltzmann transport (4 atoms, 2 bands, 727 irreducible k-points): 29 s on 4 vCPUs (Intel Xeon).", "Together these used 12 vCPU-minutes."]}}